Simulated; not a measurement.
{"formula": "LiP4N7", "space_group": "Pmn2_1", "property": "relaxed structure and formation energy", "method": {"name": "r²SCAN", "program": "dft", "known_error": "On compounds other than oxides and halides in our tests, it missed measured formation enthalpies by 0.06 eV per atom and volumes by 1.6% on average. Its competing phases and elements may have used any of our builds. Put on one zero, their energies agreed within 0.13 meV per atom in nine of ten, but about one magnetic run in fifty ended in another state."}, "notes": ["A learned potential took the relaxation's first steps, and DFT finished it. No distortion of lower symmetry was looked for, except any that an order of spins or orbitals brings, so the crystal may be unstable against one.", "The hull is built from a list of measured and predicted phases of these elements, in the same method. Most of those were relaxed by a learned potential and then loosely by DFT, which in a few left the potential's cell as it was.", "A label such as P1 counts that element's sites, in the structure's order.", "The formation energy is relative to bcc Li, black P (measured enthalpies usually start from red P or else from white P, which lies higher) and N₂ molecules.", "The gap in r²SCAN is typically 20 to 30% too narrow, by our tests."], "values": {"formation_energy_eV_per_atom": -0.598, "energy_above_hull_meV_per_atom": 17, "cohesive_energy_eV_per_atom": 4.65, "band_gap_eV": 4.83, "gap_is_direct": false, "least_direct_gap_eV": 4.93, "density_g_per_cm3": 2.77, "volume_Å3_per_atom": 11.41, "magnetic_order": "none", "dimensions_of_bonding": 3, "is_polar": true, "nearest_neighbours_Å": {"P–N": 1.56, "Li–N": 2.04}, "neighbours": {"Li": "3 N (1 at 2.04 and 2 at 2.07 Å) [LiN₃, with angles of 109°]", "P1 and P2": "4 N at 1.56 to 1.74 Å", "N1 and N3": "2 P at 1.59 to 1.61 Å (127 to 128° apart) and 1 Li at 2.04 to 2.07 Å", "N2": "2 P at 1.56 and 1.59 Å (126° apart)", "N4": "3 P (1 at 1.70, 1 at 1.72 and 1 at 1.74 Å)"}, "lowest_mixture_of_other_formulas": [{"formula": "P3N5", "space_group": "C2/c", "share_of_atoms": 0.667, "formation_energy_eV_per_atom": -0.421, "structure_is_from": "the Materials Project"}, {"formula": "LiPN2", "space_group": "I-42d", "share_of_atoms": 0.333, "formation_energy_eV_per_atom": -0.965, "structure_is_from": "the Materials Project"}], "energy_above_that_mixture_meV_per_atom": 5}, "structure": {"cell": {"a": 12.015, "b": 4.908, "c": 4.646}, "sites": [["Li", "2a", 0, 0.1631, 0], ["P", "4b", 0.1185, 0.6672, 0.2453], ["P", "4b", 0.2497, 0.8228, 0.7168], ["N", "2a", 0, 0.7664, 0.1336], ["N", "4b", 0.1371, 0.7338, 0.5767], ["N", "4b", 0.1401, 0.3528, 0.1636], ["N", "4b", 0.2175, 0.8682, 0.0733]], "relaxed_in": "r²SCAN", "before_relaxation": {"source": "a calculated one from the Alexandria database", "space_group": "Pmn2_1", "cell": {"a": 12.112, "b": 4.948, "c": 4.681}, "sites": [["Li", "2a", 0, 0.1628, 0], ["P", "4b", 0.1187, 0.6673, 0.2369], ["P", "4b", 0.2497, 0.8234, 0.7074], ["N", "2a", 0, 0.7637, 0.1255], ["N", "4b", 0.1371, 0.7365, 0.5671], ["N", "4b", 0.1404, 0.3534, 0.1562], ["N", "4b", 0.2166, 0.8692, 0.0636]]}}, "notes_on_the_results": {"notes": ["Through its 3 N, Li shares corners with 6 P. Through its 4 N, P1 shares corners with 2 Li and 5 P (P–N–P 119 to 128°). Through its 4 N, P2 shares corners with 1 Li and 6 P (P–N–P 116 to 128°).", "The crystal lies 17 meV per atom above another structure of this formula, one built by analogy with a form of NaP₄N₇, in space group C2/c. That structure has a formation energy of −0.615 eV per atom and 10.3 Å³ per atom, and is listed with 24 atoms in its primitive cell. On its own mesh of k-points, that structure's gap is 4.3 eV in r²SCAN.", "No moments survive from a start with parallel spins.", "The band gap is indirect, from the zone-boundary point k = (0.5, 0.5, 0.5) to a point near k = (0.5, 0.17, 0.38). The least direct gap lies at a point near k = (0.5, 0.15, 0.4). Here k is in the reciprocal axes of the conventional cell."]}, "run_times": {"relaxation_and_ground_state": ["The learned potential PET-MAD, first guess at the structure, which DFT may not use (24 atoms): 14 s on 4 vCPUs (AMD EPYC).", "r²SCAN single point, 2 runs (24 atoms): 29 s (32 k-points, spin-polarised) and 46 s (128 k-points) on 4 vCPUs (Intel Xeon).", "r²SCAN relaxation (24 atoms, 32 k-points, 6 steps): 13 s on 16 vCPUs (Intel Xeon).", "r²SCAN single point with band energies, 3 runs (24 atoms, 32 k-points): from 6 s (bands at 35 k-points) to 25 s (bands at 70 k-points) on 16 vCPUs, summing to 45 s.", "Together these used 21 vCPU-minutes."]}}